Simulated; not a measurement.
{"formula": "Ba4CaAl5Sn", "space_group": "P-6m2", "property": "electric field gradients and quadrupole couplings", "method": {"name": "r²SCAN", "program": "dft", "known_error": "In our tests on 74 crystals, 83 quadrupole couplings of various elements lay typically 10% from the measured ones, and within 25% four times in five, though small ones can be far off."}, "notes": ["The gradients are for atoms at rest. Vzz is the tensor's principal value of largest size. A coupling is the size of eQVzz/h, for the isotope's tabulated quadrupole moment Q (Stone, IAEA, INDC(NDS)-0833, 2021). A site's number counts its element's sites in the structure's order.", "Spin–orbit coupling is left out, which can move the gradients at and beside Sn. In our tests it moved some heavy elements' by next to nothing, and Bi's in Bi₂Se₃ by over half."], "caution": "Some of these results are doubtful; see the notes after them.", "values": {"sites": {"Ba1": {"Vzz_1e21_V_per_m2": 0.44, "asymmetry": 0.0, "isotope": "137Ba", "quadrupole_coupling_size_MHz": 2.53, "highest_NQR_line_MHz": 1.27}, "Ba2": {"Vzz_1e21_V_per_m2": -3.25, "asymmetry": 0.0, "isotope": "137Ba", "quadrupole_coupling_size_MHz": 18.5, "highest_NQR_line_MHz": 9.26}, "Ca": {"Vzz_1e21_V_per_m2": -0.86, "asymmetry": 0.0, "isotope": "43Ca", "quadrupole_coupling_size_MHz": 0.851, "highest_NQR_line_MHz": 0.182}, "Al1": {"Vzz_1e21_V_per_m2": -0.72, "asymmetry": 0.0, "Vzz_axis": "along c", "isotope": "27Al", "quadrupole_coupling_size_MHz": 2.55, "highest_NQR_line_MHz": 0.766}, "Al2": {"Vzz_1e21_V_per_m2": -1.16, "asymmetry": 0.59, "Vzz_axis": "along c", "isotope": "27Al", "quadrupole_coupling_size_MHz": 4.11, "highest_NQR_line_MHz": 1.16}, "Sn": {"Vzz_1e21_V_per_m2": -3.77, "asymmetry": 0.0}}}, "structure": {"cell": {"a": 5.954, "c": 11.026}, "sites": [["Ba", "2g", 0, 0, 0.3256], ["Ba", "2h", "1/3", "2/3", 0.1953], ["Ca", "1e", "2/3", "1/3", 0], ["Al", "2i", "2/3", "1/3", 0.3175], ["Al", "3k", 0.4911, 0.5089, 0.5], ["Sn", "1a", 0, 0, 0]], "relaxed_in": "r²SCAN", "starting_structure": "a calculated one from the Open Quantum Materials Database"}, "ground_state": {"method": "r²SCAN", "program": "dft", "energy_above_hull_meV_per_atom": 12, "magnetic_order": "none"}, "notes_on_the_results": {"notes": ["By Löwdin's projections, Al1's p orbital along the axis of Vzz holds 0.84 electrons, and the two across it 0.71 each on average; Al2's p orbital along the axis of Vzz holds 0.77 electrons, and the two across it 0.70 each on average. These counts move charge from anions to cations, so they compare only between sites with like neighbours, and to about 0.03 electron. In our tests an imbalance of under 0.2 electron followed the gradient poorly.", "At Ba1, Ba2, Ca and Sn, a coarser mesh of k-points may change the gradient by up to a quarter, or by 0.04 × 10²¹ V/m² where it is small."]}, "run_times": {"this_property": ["r²SCAN single point with electric field gradients (11 atoms, 726 k-points): 10 s on 16 vCPUs (AMD EPYC).", "r²SCAN single point with electric field gradients (11 atoms, 405 k-points): 26 s on 4 vCPUs (AMD EPYC).", "r²SCAN single point (11 atoms, 405 k-points): 26 s on 4 vCPUs (AMD EPYC).", "Together these used 6.1 vCPU-minutes."]}}